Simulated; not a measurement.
{"formula": "Sr2Mg6Zn3", "space_group": "P-62m", "property": "optical response and colour of a metal", "method": {"name": "r²SCAN", "program": "dft", "known_error": "In our tests on 21 metals, its reflectance near 633 nm missed the measured one by 4 percentage points in the median, but by 19 to 28 in copper, TiN and AuAl₂, and in an earlier test by 38 in VN."}, "notes": ["The spectrum is that of independent particles, without local fields or spin–orbit coupling. The free electrons' damping isn't calculated, but taken as 0.1 eV. The transitions between bands are smeared by 0.1 eV, and their lifetimes, which would smooth peaks and dips, are left out.", "A reflectance is a flat surface's at normal incidence, and the colour is that of its mirror reflection in daylight. They and ε are means over polarisations. The film is free-standing and has that mean ε, and the sunlight is AM1.5G. The sphere is far smaller than the wavelength, and a value for a range is a mean over photon energy. The dip is the lowest clear local minimum from 390 to 750 nm, and its place is only rough.", "The lowest plasmon is taken as the first energy at which ε₁ rises through zero with an ε₂ under 2, or under 5 if that zero is sharp. The strongest peak of energy loss can lie far higher. Over 8 eV ε₁ often grazes zero, so the plasmon can be many eV wide, and another zero could have counted. Its energy hasn't been tested against measurement."], "structure": {"cell": {"a": 8.5, "c": 4.522}, "sites": [["Sr", "2c", "1/3", "2/3", 0], ["Mg", "3f", 0.2052, 0, 0], ["Mg", "3g", 0.7139, 0, 0.5], ["Zn", "3g", 0.3852, 0, 0.5]], "relaxed_in": "r²SCAN", "starting_structure": "a calculated one from the Alexandria database"}, "values": {"unscreened_plasma_energy_of_free_electrons_eV": 4.77, "least_unscreened_plasma_energy_over_polarisations_eV": 4.08, "polarisation_of_plasmon_and_onset": "along c", "lowest_plasmon_eV": 9.93, "interband_onset_eV": null, "reflectance_percent": {"450 nm": 63, "550 nm": 71, "633 nm": 83, "650 nm": 84}, "permittivity_at_633_nm": {"ε1": -15, "ε2": 6.3}, "dip_in_reflectance": {"wavelength_nm": 460, "reflectance_percent": 62}, "interband_ε2": {"0.5 eV": 94, "0.75 eV": 50, "1 eV": 46, "1.25 eV": 25, "1.5 eV": 15, "2 eV": 5.7, "3 eV": 5.7, "5 eV": 2.0}, "plasmonic_quality_−ε1/ε2_at_633_nm": 2.4, "colour_CIELAB": {"L*": 88, "a*": 7, "b*": 8, "C*": 11}, "sunlight_absorbed_by_an_opaque_piece_percent": 21, "daylight_through_a_10_nm_film_percent": 45, "width_of_hyperbolic_range_eV": 0.0, "absorption_of_a_small_sphere_in_water_um2_per_um3": {"400 to 700 nm": 25, "700 to 1350 nm": 2.3}, "mean_interband_ε2_from_800_to_2500_nm": 42}, "ground_state": {"method": "r²SCAN", "program": "dft", "energy_above_hull_meV_per_atom": 77, "magnetic_order": "none"}, "notes_on_the_results": {"notes": ["The free electrons' plasma energy is 4.77 eV (4.1 across c and 5.9 along c). The plasmon is given for light polarised along c, where the crystal conducts best. With the transitions between bands, the lowest plasmon lies at 9.93 eV, where that polarisation's ε₁ rises through zero and ε₂, with the free electrons' part, is 0.32.", "Up to 8 eV, the mean ε₂ of the transitions between bands has a local peak of 7.6 at 2.6 eV. For light polarised along c, the ε₂ of the transitions between bands is already over 1 at 0.3 eV, the lowest energy that is looked at, so no onset is given. A clear window, in which it stays under 1 just above the plasmon, is looked for only where the plasmon lies under 5 eV.", "Between 0.5 and 5 eV, a small sphere of it in water absorbs with its most prominent peak at 4.76 eV, where its cross-section for each volume is 226 μm² per μm³ and ε is −2.7 + 1.7i for the polarisation that absorbs most. The sphere's plasmon needs ε₁ near −3.5 and a small ε₂."]}, "run_times": {"this_property": ["r²SCAN single point with independent-particle optics (11 atoms, 250 k-points, 148 bands, k·p interpolation between the k-points): 2.5 min on 4 vCPUs (Intel Xeon)."]}}